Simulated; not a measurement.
{"formula": "MgHg4Te5", "space_group": "I-4m2", "property": "Seebeck coefficient against doping and temperature", "of": {"carriers": "holes"}, "method": {"name": "Boltzmann equation at a constant relaxation time, on HSE06's bands with spin–orbit coupling, as our own script fitted them to its levels and r²SCAN's", "program": "The DFT code and BoltzTraP2 26.3.1", "known_error": "In our tests on five undoped semimetals at 300 K, it had the wrong sign in two, and missed the measured coefficients by 8 to 79 μV/K, while it gave another, Fe₂VAl, a false gap of about 1 eV. In later tests with the DFT code on ScAs and WSi₂, whose bands overlap by over 1 eV, it had the right signs, and missed their small coefficients by up to 7 μV/K. In our tests on 16 doped crystals with gaps under 1 eV in r²SCAN, it missed 66 measured coefficients by 20 μV/K in the median, and nine in ten by under 70."}, "notes": ["BoltzTraP2 interpolated the bands from 120 k-points that symmetry leaves distinct, and misses further points near the edges by about 2 meV.", "The undoped values hang on the gap, and the coefficient above all on the assumption that electrons and holes have the same relaxation time. At 300 K they hold only for a perfect crystal, since a real one's defects can outnumber so few carriers.", "Each mass is that of one parabolic band with as many holes and the same conductivity or Seebeck coefficient. Those are of the holes alone, and count the undoped crystal's own among them.", "The values without an axis are for grains of all orientations side by side.", "While one sign of carrier conducts, the coefficient depends on how the relaxation time changes with energy, and not on its length. The second set of values has scattering in proportion to the density of states, which in doped crystals missed measurements by more, nearly always falling short, and sometimes had the wrong sign.", "The highest power factor is sought among the dopings of 10¹⁷ to 10²¹ per cm³ that give the coefficient the carriers' own sign, and leave the Fermi level within 0.5 eV of the gap.", "Doping only moves the Fermi level in the static crystal's bands, which is crude at 10²¹ per cm³. Phonon drag and polarons are left out, and whether the crystal can be so doped or so heated isn't calculated.", "The remaining notes are on the crystal's structure and ground state.", "With spin–orbit coupling a gap in r²SCAN+rVV10 is usually too narrow, so it needn't be nearer the real one than the gap without."], "caution": "Some of these results are doubtful; see the notes after them.", "structure": {"cell": {"a": 4.612, "c": 32.401}, "sites": [["Mg", "2a", 0, 0, 0], ["Hg", "4e", 0, 0, 0.1996], ["Hg", "4e", 0, 0, 0.401], ["Te", "2c", 0, 0.5, 0.25], ["Te", "4f", 0, 0.5, 0.0481], ["Te", "4f", 0, 0.5, 0.6493]], "relaxed_in": "r²SCAN+rVV10", "starting_structure": "a calculated one from the Materials Project"}, "values": {"net_doping_per_cm3": [1e+18, 1e+19, 1e+20, 1e+21], "seebeck_coefficient_microvolt_per_K": {"300 K": [428, 245, 91, 25], "600 K": [-26, 312, 157, 50], "900 K": [-105, 171, 205, 74]}, "seebeck_coefficient_with_scattering_by_density_of_states_microvolt_per_K": {"300 K": [94, 171, 51, 5], "600 K": [-210, -201, 92, 16], "900 K": [-118, -192, -4, 28]}, "seebeck_coefficient_by_axis_microvolt_per_K": {"a": {"300 K": [432, 248, 100, 23], "600 K": [-8, 325, 168, 47], "900 K": [-90, 197, 212, 72]}, "c": {"300 K": [418, 235, 61, 34], "600 K": [-74, 272, 112, 65], "900 K": [-141, 85, 170, 85]}}, "conductivity_over_relaxation_time_1e18_per_ohm_m_s": {"300 K": [0.056, 0.54, 4.8, 35], "600 K": [0.17, 0.49, 4.3, 34], "900 K": [0.75, 0.65, 4.0, 32]}, "conductivity_over_relaxation_time_by_axis_1e18_per_ohm_m_s": {"a": {"300 K": [0.06, 0.58, 5.4, 42], "600 K": [0.19, 0.56, 5.2, 41], "900 K": [0.81, 0.76, 5.0, 40]}, "c": {"300 K": [0.047, 0.45, 3.5, 20], "600 K": [0.14, 0.35, 2.6, 18], "900 K": [0.63, 0.45, 2.1, 17]}}, "undoped_seebeck_coefficient_microvolt_per_K": {"300 K": -309, "600 K": -165, "900 K": -125}, "undoped_seebeck_coefficient_with_scattering_by_density_of_states_microvolt_per_K": {"300 K": -326, "600 K": -152, "900 K": -105}, "undoped_seebeck_coefficient_by_axis_microvolt_per_K": {"a": {"300 K": -308, "600 K": -158, "900 K": -115}, "c": {"300 K": -311, "600 K": -182, "900 K": -151}}, "undoped_conductivity_over_relaxation_time_1e18_per_ohm_m_s": {"300 K": 0.014, "600 K": 0.27, "900 K": 0.85}, "undoped_conductivity_over_relaxation_time_by_axis_1e18_per_ohm_m_s": {"a": {"300 K": 0.015, "600 K": 0.29, "900 K": 0.91}, "c": {"300 K": 0.012, "600 K": 0.24, "900 K": 0.73}}, "undoped_carriers_of_each_sign_per_cm3": {"300 K": 1.8e+16, "600 K": 4.9e+17, "900 K": 2.1e+18}, "fermi_level_below_the_valence_band_top_eV": {"300 K": [-0.06, 0.0, 0.11, 0.43], "600 K": [-0.18, -0.07, 0.08, 0.42], "900 K": [-0.26, -0.15, 0.05, 0.41]}, "conductivity_mass_in_electron_masses": {"300 K": [0.51, 0.52, 0.59, 0.81], "600 K": [0.59, 0.6, 0.65, 0.84], "900 K": [0.66, 0.66, 0.7, 0.87]}, "seebeck_mass_in_electron_masses": {"300 K": [0.63, 0.65, 0.69, 0.83], "600 K": [0.68, 0.69, 0.7, 0.85], "900 K": [0.72, 0.72, 0.74, 0.86]}, "highest_power_factor_over_relaxation_time_1e10_W_per_m_K2_s": {"300 K": 4.4, "600 K": 11, "900 K": 20}, "doping_at_that_power_factor_per_cm3": {"300 K": 5e+19, "600 K": 1e+20, "900 K": 4e+20}, "seebeck_coefficient_at_that_power_factor_microvolt_per_K": {"300 K": 134, "600 K": 147, "900 K": 112}, "gap_of_these_bands_eV": 0.22}, "ground_state": {"method": "r²SCAN+rVV10", "program": "dft", "energy_above_hull_meV_per_atom": 7, "magnetic_order": "none"}, "notes_on_the_results": {"notes": ["The bands are r²SCAN's, corrected by a fit to HSE06's own levels at 60 k-points. Near the edges the fit misses a point that is left out of it by about 15 meV, on average.", "The bands have a gap of 0.22 eV, against next to no gap or overlap in r²SCAN with spin–orbit coupling.", "Within 0.3 eV of their top, the valence bands have maxima at Γ (one valley), at Γ (one valley, 0.04 eV lower) and at a point near k = (0.12, 0, 1) (one valley, in one spin–orbit branch, 0.29 eV lower). Here k is in the reciprocal axes of the conventional cell. Valleys with a barrier of under 15 meV between them count as one. Where the coupling parts the spins, a valley that is named for a point may lie beside it.", "The undoped crystal's own electrons and holes change the coefficient by 10 μV/K or more up to 10¹⁹ per cm³ at 600 K and up to 10¹⁹ at 900 K, and the second set's often at heavier doping and lower temperature too. Those values, of which some even have their sign reversed, hang on the gap, and on giving electrons and holes the same relaxation time.", "The remaining notes are on the crystal's structure and ground state.", "In r²SCAN+rVV10, a gap as narrow as this crystal's is often half the real one, or less."]}, "run_times": {"this_property": ["r²SCAN single point, 2 runs (10 atoms): 9 s (25 k-points) and 22 s (128 k-points) on 4 vCPUs (AMD EPYC).", "r²SCAN single point with band energies, 3 runs (10 atoms, 81 k-points): from 16 s (bands at 3 k-points) to 40 s (bands at 53 k-points) on 4 vCPUs (AMD EPYC), summing to 72 s.", "r²SCAN+SOC single point with band energies, 6 runs (10 atoms, 81 k-points): from 18 s (bands at 6 k-points) to 49 s (bands at 59 k-points) on 16 vCPUs (AMD EPYC), summing to 2.9 min.", "Gaussian-process model of a hybrid's correction to the bands, 5 runs: 1 to 3 s each on 4 vCPUs (Intel Xeon), summing to 10 s.", "HSE06+SOC single point with band energies, 9 runs (10 atoms, 25 k-points, bands at 6 k-points, light settings): 82 s to 4.9 min each on 32 vCPUs, summing to 23 min.", "BoltzTraP2, band interpolation and Boltzmann transport (10 atoms, 12 bands, 120 irreducible k-points): 5 s on 4 vCPUs (Intel Xeon).", "BoltzTraP2, band interpolation and search for valleys (10 atoms, 12 bands, 120 irreducible k-points): 6 s on 4 vCPUs (Intel Xeon).", "Together these used 13 vCPU-hours."]}}